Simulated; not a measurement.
{"formula": "LaMg3Co8", "space_group": "R3m", "property": "electric field gradients and quadrupole couplings", "method": {"name": "r²SCAN", "program": "dft", "known_error": "In our tests on 74 crystals, none a known magnet or with a U, 83 quadrupole couplings lay typically 10% from the measured ones, but small ones can be far off, and in four salts with nearly degenerate d orbitals Fe's Mössbauer splittings were mostly 1.6 to 3 times too large."}, "notes": ["The gradients are for atoms at rest. Vzz is the tensor's principal value of largest size. A coupling is the size of eQVzz/h, for the isotope's tabulated quadrupole moment Q (Stone, IAEA, INDC(NDS)-0833, 2021). A site's number counts its element's sites in the structure's order.", "The gradients are those of the magnetic state, whose order, uneven filling of the orbitals or slight distortion can give a site a gradient or an asymmetry that the structure's symmetry forbids. Where it makes a site's atoms differ, the largest is given. An NQR line leaves out the hyperfine field of that order, which would split it.", "The remaining notes are on the crystal's structure and ground state.", "r²SCAN puts the magnetic metals Cr, Fe and Co too low in energy beside many of their compounds, so one that has been made can seem unstable, most of all where that element is among its competing phases.", "r²SCAN can give a metal moments that are too large, or that the real one lacks, and can choose the wrong order."], "caution": "Some of these results are doubtful; see the notes after them.", "structure": {"cell": {"a": 4.917, "c": 24.688}, "sites": [["La", "3a", 0, 0, 0], ["Mg", "3a", 0, 0, 0.1298], ["Mg", "3a", 0, 0, 0.5001], ["Mg", "3a", 0, 0, 0.6168], ["Co", "3a", 0, 0, 0.3141], ["Co", "3a", 0, 0, 0.8159], ["Co", "9b", 0.1644, 0.8356, 0.4023], ["Co", "9b", 0.1717, 0.8283, 0.8932]], "relaxed_in": "r²SCAN", "starting_structure": "a calculated one from the Alexandria database"}, "values": {"sites": {"La": {"Vzz_1e21_V_per_m2": -4.98, "asymmetry": 0.0, "isotope": "139La", "quadrupole_coupling_size_MHz": 24.8, "highest_NQR_line_MHz": 5.31}, "Mg1": {"Vzz_1e21_V_per_m2": 0.03}, "Mg2": {"Vzz_1e21_V_per_m2": -0.03}, "Mg3": {"Vzz_1e21_V_per_m2": 0.68, "asymmetry": 0.0, "isotope": "25Mg", "quadrupole_coupling_size_MHz": 3.27, "highest_NQR_line_MHz": 0.982}, "Co1": {"Vzz_1e21_V_per_m2": -4.69, "asymmetry": 0.0, "Vzz_axis": "along c", "isotope": "59Co", "quadrupole_coupling_size_MHz": 47.7, "highest_NQR_line_MHz": 10.2}, "Co2": {"Vzz_1e21_V_per_m2": -3.48, "asymmetry": 0.0, "Vzz_axis": "along c", "isotope": "59Co", "quadrupole_coupling_size_MHz": 35.4, "highest_NQR_line_MHz": 7.58}, "Co3": {"Vzz_1e21_V_per_m2": -2.92, "asymmetry": 0.07, "Vzz_axis": "at 48° to its shortest bond (to Co)", "isotope": "59Co", "quadrupole_coupling_size_MHz": 29.7, "highest_NQR_line_MHz": 6.36}, "Co4": {"Vzz_1e21_V_per_m2": 4.37, "asymmetry": 0.99, "isotope": "59Co", "quadrupole_coupling_size_MHz": 44.3, "highest_NQR_line_MHz": 8.5}}}, "ground_state": {"method": "r²SCAN", "program": "dft", "energy_above_hull_meV_per_atom": 106, "magnetic_order": "ferromagnetic"}, "notes_on_the_results": {"notes": ["By Löwdin's projections, Co1's d orbitals hold 7.83 electrons, and dxy + dx²−y² − (dxz + dyz)/2 − dz² is +0.15, with z along the axis of Vzz; Co2's d orbitals hold 7.84 electrons, and dxy + dx²−y² − (dxz + dyz)/2 − dz² is +0.15, with z along the axis of Vzz; Co4's d orbitals hold 7.84 electrons, and dxy + dx²−y² − (dxz + dyz)/2 − dz² is +0.04, with z along the axis of Vzz. These counts move charge from anions to cations, so they compare only between sites with like neighbours, and to about 0.03 electron. A positive imbalance makes Vzz more positive, but uneven p orbitals, which aren't counted, often outweigh it.", "At La, Mg1, Mg2 and Mg3, a coarser mesh of k-points may change the gradient by up to a quarter, or by 0.04 × 10²¹ V/m² where it is small.", "At Mg1 the asymmetry comes out as 0.00, and 25Mg's coupling and highest NQR line as 0.132 and 0.04 MHz. Only Vzz is given as a value, and it shows only that the gradient is near zero, since in a metal so small a one may be mostly the k-mesh's noise.", "At Mg2 the asymmetry comes out as 0.00, and 25Mg's coupling and highest NQR line as 0.159 and 0.048 MHz. Only Vzz is given as a value, and it shows only that the gradient is near zero, since in a metal so small a one may be mostly the k-mesh's noise.", "Where the asymmetry is near 1, Vzz's sign and axis say little."]}, "run_times": {"this_property": ["r²SCAN single point with electric field gradients, 2 runs (12 atoms, spin-polarised): 52 s (500 k-points) and 2.3 min (1,323 k-points) on 16 vCPUs (Intel Xeon).", "r²SCAN single point (12 atoms, 512 k-points, spin-polarised): 37 s on 16 vCPUs (AMD EPYC).", "Together these used 61 vCPU-minutes."]}}